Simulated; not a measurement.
{"formula": "Ag2Mn2InS6", "space_group": "C2/m", "property": "relaxed structure and formation energy", "method": {"name": "r²SCAN", "program": "dft", "known_error": "On magnetic metals in our tests, it missed measured formation enthalpies by 0.08 eV per atom and volumes by 2% on average. Its competing phases and elements may have used any of our builds. Put on one zero, their energies agreed within 0.13 meV per atom in nine of ten, but about one magnetic run in fifty ended in another state."}, "notes": ["A learned potential took the relaxation's first steps, and DFT finished it. No distortion of lower symmetry was looked for, except any that an order of spins or orbitals brings, so the crystal may be unstable against one.", "The hull is built from a list of measured and predicted phases of these elements, in the same method. Most of those were relaxed by a learned potential and then loosely by DFT, which in a few left the potential's cell as it was.", "In our tests the cohesive energies of 22 transition metals missed by 0.4 eV per atom on average, and a compound carries its elements' errors in proportion.", "The states at the Fermi level are averaged over about 0.1 eV.", "A label such as S1 counts that element's sites, in the structure's order.", "Our list of phases has no other structure of this formula, so none was compared.", "Without a U, r²SCAN can turn an insulating sulfide or selenide with moments into a metal, as r²SCAN did GaV₄S₈ in our tests, though most such metals had no gap in HSE06 either.", "r²SCAN can give a metal moments that are too large, or that the real one lacks, and can choose the wrong order."], "structure": {"cell": {"a": 6.208, "b": 10.829, "c": 6.61, "beta": 107.16}, "sites": [["Ag", "4g", 0, 0.1584, 0], ["Mn", "4h", 0, 0.3335, 0.5], ["In", "2c", 0, 0, 0.5], ["S", "4i", 0.286, 0, 0.2816], ["S", "8j", 0.2394, 0.18, 0.7202]], "relaxed_in": "r²SCAN", "before_relaxation": {"source": "a calculated one from the Alexandria database", "space_group": "C2/m", "cell": {"a": 6.192, "b": 10.832, "c": 6.68, "beta": 106.44}, "sites": [["Ag", "4g", 0, 0.1552, 0], ["Mn", "4h", 0, 0.3337, 0.5], ["In", "2c", 0, 0, 0.5], ["S", "4i", 0.293, 0, 0.2854], ["S", "8j", 0.2386, 0.1828, 0.7169]]}}, "values": {"formation_energy_eV_per_atom": -0.598, "energy_above_hull_meV_per_atom": 54, "cohesive_energy_eV_per_atom": 3.54, "band_gap_eV": 0.0, "states_at_fermi_level_per_eV_per_atom": 0.29, "unenhanced_sommerfeld_coefficient_mJ_per_K2_per_mol_of_atoms": 0.68, "density_g_per_cm3": 4.95, "volume_Å3_per_atom": 19.3, "magnetic_order": "ferromagnetic", "kind_of_order_is_decided_in_this_method": true, "net_moment_μB_per_formula_unit": 7.0, "dimensions_of_bonding": 3, "is_polar": false, "nearest_neighbours_Å": {"Mn–S": 2.41, "In–S": 2.6, "Ag–S": 2.7}, "neighbours": {"Ag": "6 S (2 at 2.70, 2 at 2.71 and 2 at 2.76 Å) [AgS₆ octahedron, angles 79 to 103°]", "Mn": "6 S (2 at 2.41, 2 at 2.44 and 2 at 2.48 Å) [MnS₆ octahedron, angles 85 to 93°]", "In": "6 S (2 at 2.60 and 4 at 2.62 Å) [InS₆ octahedron, angles 84 to 96°]", "S1": "2 Mn at 2.44 Å, 1 In at 2.60 Å and 2 Ag at 2.76 Å", "S2": "2 Mn at 2.41 and 2.48 Å, 1 In at 2.62 Å and 2 Ag at 2.70 and 2.71 Å"}, "shortest_distances_of_other_pairs_Å": {"Ag–Ag": 3.43, "Mn–In": 3.59, "Mn–Mn": 3.59, "Ag–In": 3.72, "Ag–Mn": 3.81}, "lowest_mixture_of_other_formulas": [{"formula": "AgMn2S4", "space_group": "Fd-3m", "share_of_atoms": 0.636, "formation_energy_eV_per_atom": -0.697, "structure_is_by_analogy": true}, {"formula": "AgInS2", "space_group": "I-42d", "share_of_atoms": 0.364, "formation_energy_eV_per_atom": -0.576, "structure_is_from": "the Materials Project"}], "energy_above_that_mixture_meV_per_atom": 54}, "notes_on_the_results": {"notes": ["Through its 6 S, Ag shares edges with 3 Ag, 4 Mn and 2 In, and corners with 4 Mn and 2 In. Through its 6 S, Mn shares edges with 4 Ag, 3 Mn and 3 In, and corners with 4 Ag. Through its 6 S, In shares edges with 4 Ag and 6 Mn, and corners with 4 Ag.", "The formation energy is relative to fcc Ag, antiferromagnetic δ-Mn (lower in r²SCAN than its usual form), tetragonal In and orthorhombic S₈."]}, "run_times": {"relaxation_and_ground_state": ["The learned potential PET-OMat, first guess at the structure, which DFT may not use (11 atoms): 9 s on 4 vCPUs (AMD EPYC).", "r²SCAN single point (11 atoms, 45 k-points, spin-polarised): 13 s on 4 vCPUs (AMD EPYC).", "r²SCAN single point, 19 runs (spin-polarised): from 7 s (11 atoms, 160 k-points, light settings) to 86 s (44 atoms, 128 k-points) on 16 vCPUs (AMD EPYC), summing to 7.0 min.", "r²SCAN relaxation, 3 runs (spin-polarised): from 23 s (11 atoms, 192 k-points, 7 steps) to 1.8 min (44 atoms, 48 k-points, 7 steps) on 16 vCPUs (AMD EPYC), summing to 3.0 min.", "r²SCAN single point with band energies, 3 runs (11 atoms, 8×8×8 k-mesh, spin-polarised): from 19 s (bands at 16 k-points) to 39 s (bands at 306 k-points) on 16 vCPUs (AMD EPYC), summing to 83 s.", "Together these used 3.1 vCPU-hours."]}}